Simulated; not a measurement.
{"formula": "PbCuAsS3", "space_group": "Pmn2_1", "property": "the electronic and static permittivities, Born charges and optical vibrations at Γ", "method": {"name": "the dielectric response, starting from the crystal as relaxed in r²SCAN+D3", "program": "our DFT code", "run_in": "r²SCAN+D3", "as_run": ["Our DFT code calculated the response to a field and the vibrations at Γ by perturbation theory in r²SCAN+D3, for the relaxed crystal. The k-mesh may be coarse for the vibrations. It wasn't refined further, since a small error in their forces would change the static permittivity by under 4%."], "by_quantity": ["birefringence: r²SCAN+D3, of the electrons alone, at long wavelengths; in size", "refractive index: r²SCAN+D3, of the electrons alone, at long wavelengths"], "in_general": "Perturbation theory gives the electronic permittivity and, except in most magnets, the Born charges. Where it can't take the ground state's functional, another stands in. Harmonic vibrations give the ions' part. Against measurements, r²SCAN's electronic permittivity was typically 5% off (HSE06's 2%), at worst 31% high or 66% low, and the top frequency 3%. Across 120 crystals, r²SCAN's static permittivity was typically 4% off below 20, and 21% above. Our DFT code gives the electrons' response and force constants. A repeat uses VASP. Our own scripts take slopes where runs give only forces or Berry phases, impose symmetry and sum rules, find the modes, and apply Gonze and Lee's formulas."}, "caution": "Some of these results are doubtful; see the notes after them.", "values": {"electronic_permittivity": 8.78, "static_permittivity": 19.5, "refractive_index": 2.963, "birefringence": 0.097, "lowest_optical_vibration_at_Γ_in_cm⁻¹": 41, "highest_vibration_at_Γ_without_the_longitudinal_shift_in_cm⁻¹": 372, "highest_vibration_at_Γ_with_the_longitudinal_shift_in_cm⁻¹": 374}, "structure": {"cell": {"a": 7.59, "b": 8.051, "c": 8.77}, "sites": [["Pb", "2a", 0, 0.0555, 0], ["Pb", "2a", 0, 0.4192, 0.3063], ["Cu", "4b", 0.2407, 0.2244, 0.7349], ["As", "2a", 0, 0.0022, 0.4678], ["As", "2a", 0, 0.5653, 0.8823], ["S", "2a", 0, 0.2505, 0.588], ["S", "2a", 0, 0.7203, 0.1023], ["S", "4b", 0.2253, 0.0539, 0.3028], ["S", "4b", 0.2293, 0.3948, 0.9457]], "relaxed_in": "r²SCAN+D3", "starting_structure": "a measured one from the Crystallography Open Database"}, "notes_on_the_results": {"notes": ["Our DFT code calculated the response to a field and the vibrations at Γ by perturbation theory in r²SCAN+D3, for the relaxed crystal. The k-mesh may be coarse for the vibrations. It wasn't refined further, since a small error in their forces would change the static permittivity by under 4%.", "Electronic permittivity ε∞, with the ions held: 8.81 along a, 9.05 along b and 8.48 along c, with a mean of 8.78. Well below the gap and above the vibrations, the mean gives a refractive index of 2.963, and the birefringence is 0.097. In r²SCAN+D3, whose gaps are usually too narrow, the least direct gap is only 1.06 eV, and spin–orbit coupling is left out, so the index and the figures that follow from it may be far off.", "Born charges in e, as means over directions, with their range over an element's sites: Pb +3.56 to +4.14, Cu +0.37, As +1.80 to +2.00, S −2.33 to −1.55.", "Static permittivity, with the ions free and the cell held: 21.0 along a, 20.5 along b and 17.0 along c, with a mean of 19.5. Of the 10.7 that the ions add to the mean, 2.63 comes from the vibration at 128 cm⁻¹ (kinetic energy 88% S), 1.29 from that at 58 cm⁻¹ (74% Pb and 11% Cu) and 1.24 from that at 63 cm⁻¹ (47% Pb, 22% Cu, 18% As and 12% S). The lowest vibration that adds 0.1 or more is at 50 cm⁻¹ (92% Pb), and adds 0.23. The polar vibrations' mean frequency, weighted by what each adds and taken over inverse squares, is 83 cm⁻¹.", "Optical vibrations at Γ, without the longitudinal shift, run from 41 to 372 cm⁻¹, and number 69. The lowest one's kinetic energy is 81% Pb and 10% As, and the highest one's 76% S and 24% As. With the field that a long polar wave brings, the highest frequency in any direction is 374 cm⁻¹."], "on_the_method": {"caveats": ["In r²SCAN+D3, whose gaps are usually too narrow, the least direct gap is only 1.06 eV, and spin–orbit coupling is left out, so the index and the figures that follow from it may be far off."]}}, "run_times": {"this_calculation": ["Our DFT code, r²SCAN+D3 DFPT Γ-point phonons, permittivity and Born charges with their ground state (24 atoms, 54 k-points): 1.7 h on 16 vCPUs (AMD EPYC)."]}}